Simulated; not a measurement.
{"series": "exchange with a surface group, as the crystal changes (reaction: In(CH₃)₃(g) + H* → In(CH₃)₂* + CH₄(g); face: (0001)-2×2 with N adatoms; cover of the other sites: H; at a surface N adatom)", "what_changes": "the crystal", "about": "These values are gathered from the members' own records, and the series may have further members that aren't given here. A pair of members is compared in the methods that have both. The methods disagree on it if two put it in opposite orders, each by more than any stated margin, and it's otherwise too close to tell if one is within that margin. Signs are counted likewise. A percentage is null where the mean size is within the margin. Agreement between methods doesn't show that they're right.", "quantities": [{"quantity": "the barrier from the lowest earlier minimum on the surface to the saddle, in eV", "methods_and_checks": ["Plane-wave PAW DFT on slabs in the DFT code, with no zero-point terms. A learned potential proposed the structures, r²SCAN+rVV10 converged them, and any other method is a single point on those. This sort of step hasn't been checked against measurements. Where 17 of our saddles' energies from the gas were set against experiments, mostly for small molecules on silicon and metals, r²SCAN+rVV10 was off by 0.38 eV on average (70% of their mean size), and too low in 16. On the same structures the error was 0.30 eV (55%) in rev-vdW-DF2, 0.28 eV (51%) in RPBE. RPBE has no dispersion term, so can put a state that dispersion binds, as it does a large adsorbed molecule, far too high. The methods' agreement is therefore also counted without it."], "members": [{"member": "AlN", "note": "Its own record lists a doubt.", "r²SCAN+rVV10": 1.42, "HSE06-D3(BJ)": 1.51, "rev-vdW-DF2": 1.4, "RPBE": 1.47, "ωB97M-V": 1.62}, {"member": "GaN", "r²SCAN+rVV10": 1.33, "HSE06-D3(BJ)": 1.45, "rev-vdW-DF2": 1.31, "RPBE": 1.4, "ωB97M-V": 1.54}, {"member": "InN", "r²SCAN+rVV10": 1.18, "HSE06-D3(BJ)": 1.21, "rev-vdW-DF2": 0.99, "RPBE": 0.82}], "agreement": {"margin": 0.03, "all methods but RPBE": {"on_each_member's_sign": {"agree": 3, "disagree": 0}, "on_each_pair's_order": {"agree": 3, "disagree": 0}}, "all methods": {"on_each_member's_sign": {"agree": 3, "disagree": 0}, "on_each_pair's_order": {"agree": 3, "disagree": 0}}, "HSE06-D3(BJ) against r²SCAN+rVV10": {"on_each_member's_sign": {"agree": 3, "disagree": 0}, "on_each_pair's_order": {"agree": 3, "disagree": 0}, "mean_difference": 0.08, "mean_absolute_difference_as_percent_of_the_mean_size": 6.1, "mean_absolute_difference_in_changes_between_members_as_percent_of_their_mean_size": 37.5}, "rev-vdW-DF2 against r²SCAN+rVV10": {"on_each_member's_sign": {"agree": 3, "disagree": 0}, "on_each_pair's_order": {"agree": 3, "disagree": 0}, "mean_difference": -0.0767, "mean_absolute_difference_as_percent_of_the_mean_size": 5.9, "mean_absolute_difference_in_changes_between_members_as_percent_of_their_mean_size": 70.8}, "ωB97M-V against r²SCAN+rVV10": {"on_each_member's_sign": {"agree": 2, "disagree": 0}, "on_each_pair's_order": {"agree": 1, "disagree": 0}, "mean_difference": 0.205, "mean_absolute_difference_as_percent_of_the_mean_size": 14.9, "mean_absolute_difference_in_changes_between_members_as_percent_of_their_mean_size": 11.1}, "RPBE against r²SCAN+rVV10": {"on_each_member's_sign": {"agree": 3, "disagree": 0}, "on_each_pair's_order": {"agree": 3, "disagree": 0}, "mean_difference": -0.08, "mean_absolute_difference_as_percent_of_the_mean_size": 12.2, "mean_absolute_difference_in_changes_between_members_as_percent_of_their_mean_size": 179.2}}}, {"quantity": "the largest rise on the whole way from the reactants to the products, any desorption included, in eV", "methods_and_checks": ["Plane-wave PAW DFT on slabs in the DFT code, with no zero-point terms. A learned potential proposed the structures, r²SCAN+rVV10 converged them, and any other method is a single point on those. This sort of step hasn't been checked against measurements. Where 17 of our saddles' energies from the gas were set against experiments, mostly for small molecules on silicon and metals, r²SCAN+rVV10 was off by 0.38 eV on average (70% of their mean size), and too low in 16. On the same structures the error was 0.30 eV (55%) in rev-vdW-DF2, 0.28 eV (51%) in RPBE. RPBE has no dispersion term, so can put a state that dispersion binds, as it does a large adsorbed molecule, far too high. The methods' agreement is therefore also counted without it."], "members": [{"member": "AlN", "note": "Its own record lists a doubt.", "r²SCAN+rVV10": 1.42, "HSE06-D3(BJ)": 1.51, "rev-vdW-DF2": 1.4, "RPBE": 1.47, "ωB97M-V": 1.62}, {"member": "GaN", "r²SCAN+rVV10": 1.33, "HSE06-D3(BJ)": 1.45, "rev-vdW-DF2": 1.31, "RPBE": 1.43, "ωB97M-V": 1.54}, {"member": "InN", "r²SCAN+rVV10": 1.18, "HSE06-D3(BJ)": 1.21, "rev-vdW-DF2": 0.99, "RPBE": 1.36}], "agreement": {"margin": 0.03, "all methods but RPBE": {"on_each_member's_sign": {"agree": 3, "disagree": 0}, "on_each_pair's_order": {"agree": 3, "disagree": 0}}, "all methods": {"on_each_member's_sign": {"agree": 3, "disagree": 0}, "on_each_pair's_order": {"agree": 3, "disagree": 0}}, "HSE06-D3(BJ) against r²SCAN+rVV10": {"on_each_member's_sign": {"agree": 3, "disagree": 0}, "on_each_pair's_order": {"agree": 3, "disagree": 0}, "mean_difference": 0.08, "mean_absolute_difference_as_percent_of_the_mean_size": 6.1, "mean_absolute_difference_in_changes_between_members_as_percent_of_their_mean_size": 37.5}, "rev-vdW-DF2 against r²SCAN+rVV10": {"on_each_member's_sign": {"agree": 3, "disagree": 0}, "on_each_pair's_order": {"agree": 3, "disagree": 0}, "mean_difference": -0.0767, "mean_absolute_difference_as_percent_of_the_mean_size": 5.9, "mean_absolute_difference_in_changes_between_members_as_percent_of_their_mean_size": 70.8}, "ωB97M-V against r²SCAN+rVV10": {"on_each_member's_sign": {"agree": 2, "disagree": 0}, "on_each_pair's_order": {"agree": 1, "disagree": 0}, "mean_difference": 0.205, "mean_absolute_difference_as_percent_of_the_mean_size": 14.9, "mean_absolute_difference_in_changes_between_members_as_percent_of_their_mean_size": 11.1}, "RPBE against r²SCAN+rVV10": {"on_each_member's_sign": {"agree": 3, "disagree": 0}, "on_each_pair's_order": {"agree": 3, "disagree": 0}, "mean_difference": 0.11, "mean_absolute_difference_as_percent_of_the_mean_size": 8.4, "mean_absolute_difference_in_changes_between_members_as_percent_of_their_mean_size": 54.2}}}, {"quantity": "the saddle's energy from the gas, in eV", "methods_and_checks": ["Plane-wave PAW DFT on slabs in the DFT code, with no zero-point terms. A learned potential proposed the structures, r²SCAN+rVV10 converged them, and any other method is a single point on those. This sort of step hasn't been checked against measurements. Where 17 of our saddles' energies from the gas were set against experiments, mostly for small molecules on silicon and metals, r²SCAN+rVV10 was off by 0.38 eV on average (70% of their mean size), and too low in 16. On the same structures the error was 0.30 eV (55%) in rev-vdW-DF2, 0.28 eV (51%) in RPBE. RPBE has no dispersion term, so can put a state that dispersion binds, as it does a large adsorbed molecule, far too high. The methods' agreement is therefore also counted without it."], "members": [{"member": "AlN", "note": "Its own record lists a doubt.", "r²SCAN+rVV10": 0.35, "HSE06-D3(BJ)": 0.27, "rev-vdW-DF2": 0.49, "RPBE": 1.41, "ωB97M-V": 0.54}, {"member": "GaN", "r²SCAN+rVV10": 0.4, "HSE06-D3(BJ)": 0.36, "rev-vdW-DF2": 0.55, "RPBE": 1.43, "ωB97M-V": 0.62}, {"member": "InN", "r²SCAN+rVV10": 0.36, "HSE06-D3(BJ)": 0.34, "rev-vdW-DF2": 0.52, "RPBE": 1.36}], "agreement": {"margin": 0.03, "all methods but RPBE": {"on_each_member's_sign": {"agree": 3, "disagree": 0}, "on_each_pair's_order": {"agree": 1, "disagree": 0, "too_close_to_tell": 2}}, "all methods": {"on_each_member's_sign": {"agree": 3, "disagree": 0}, "on_each_pair's_order": {"agree": 0, "disagree": 1, "too_close_to_tell": 2}}, "HSE06-D3(BJ) against r²SCAN+rVV10": {"on_each_member's_sign": {"agree": 3, "disagree": 0}, "on_each_pair's_order": {"agree": 1, "disagree": 0, "too_close_to_tell": 2}, "mean_difference": -0.0467, "mean_absolute_difference_as_percent_of_the_mean_size": 12.6, "mean_absolute_difference_in_changes_between_members_as_percent_of_their_mean_size": 120.0}, "rev-vdW-DF2 against r²SCAN+rVV10": {"on_each_member's_sign": {"agree": 3, "disagree": 0}, "on_each_pair's_order": {"agree": 1, "disagree": 0, "too_close_to_tell": 2}, "mean_difference": 0.15, "mean_absolute_difference_as_percent_of_the_mean_size": 40.5, "mean_absolute_difference_in_changes_between_members_as_percent_of_their_mean_size": 40.0}, "ωB97M-V against r²SCAN+rVV10": {"on_each_member's_sign": {"agree": 2, "disagree": 0}, "on_each_pair's_order": {"agree": 1, "disagree": 0}, "mean_difference": 0.205, "mean_absolute_difference_as_percent_of_the_mean_size": 54.7, "mean_absolute_difference_in_changes_between_members_as_percent_of_their_mean_size": 60.0}, "RPBE against r²SCAN+rVV10": {"on_each_member's_sign": {"agree": 3, "disagree": 0}, "on_each_pair's_order": {"agree": 1, "disagree": 0, "too_close_to_tell": 2}, "mean_difference": 1.03, "mean_absolute_difference_as_percent_of_the_mean_size": 278.4, "mean_absolute_difference_in_changes_between_members_as_percent_of_their_mean_size": 120.0}}}, {"quantity": "the adsorption energy, in eV", "methods_and_checks": ["Plane-wave PAW DFT on slabs in the DFT code, with no zero-point terms. A learned potential proposed the structures, r²SCAN+rVV10 converged them, and any other method is a single point on those. This sort of step hasn't been checked against measurements. Where 17 of our saddles' energies from the gas were set against experiments, mostly for small molecules on silicon and metals, r²SCAN+rVV10 was off by 0.38 eV on average (70% of their mean size), and too low in 16. On the same structures the error was 0.30 eV (55%) in rev-vdW-DF2, 0.28 eV (51%) in RPBE. RPBE has no dispersion term, so can put a state that dispersion binds, as it does a large adsorbed molecule, far too high. The methods' agreement is therefore also counted without it."], "members": [{"member": "AlN", "note": "Its own record lists a doubt.", "r²SCAN+rVV10": -1.07, "HSE06-D3(BJ)": -1.24, "rev-vdW-DF2": -0.91, "RPBE": -0.06, "ωB97M-V": -1.08}, {"member": "GaN", "r²SCAN+rVV10": -0.93, "HSE06-D3(BJ)": -1.09, "rev-vdW-DF2": -0.77, "RPBE": 0.03, "ωB97M-V": -0.92}, {"member": "InN", "r²SCAN+rVV10": -0.82, "HSE06-D3(BJ)": -0.87, "rev-vdW-DF2": -0.47, "RPBE": 0.54}], "agreement": {"margin": 0.03, "all methods but RPBE": {"on_each_member's_sign": {"agree": 3, "disagree": 0}, "on_each_pair's_order": {"agree": 3, "disagree": 0}}, "all methods": {"on_each_member's_sign": {"agree": 1, "disagree": 1, "too_close_to_tell": 1}, "on_each_pair's_order": {"agree": 3, "disagree": 0}}, "HSE06-D3(BJ) against r²SCAN+rVV10": {"on_each_member's_sign": {"agree": 3, "disagree": 0}, "on_each_pair's_order": {"agree": 3, "disagree": 0}, "mean_difference": -0.127, "mean_absolute_difference_as_percent_of_the_mean_size": 13.5, "mean_absolute_difference_in_changes_between_members_as_percent_of_their_mean_size": 48.0}, "rev-vdW-DF2 against r²SCAN+rVV10": {"on_each_member's_sign": {"agree": 3, "disagree": 0}, "on_each_pair's_order": {"agree": 3, "disagree": 0}, "mean_difference": 0.223, "mean_absolute_difference_as_percent_of_the_mean_size": 23.8, "mean_absolute_difference_in_changes_between_members_as_percent_of_their_mean_size": 76.0}, "ωB97M-V against r²SCAN+rVV10": {"on_each_member's_sign": {"agree": 2, "disagree": 0}, "on_each_pair's_order": {"agree": 1, "disagree": 0}, "mean_difference": 0.0, "mean_absolute_difference_as_percent_of_the_mean_size": 1.0, "mean_absolute_difference_in_changes_between_members_as_percent_of_their_mean_size": 14.3}, "RPBE against r²SCAN+rVV10": {"on_each_member's_sign": {"agree": 1, "disagree": 1, "too_close_to_tell": 1}, "on_each_pair's_order": {"agree": 3, "disagree": 0}, "mean_difference": 1.11, "mean_absolute_difference_as_percent_of_the_mean_size": 118.1, "mean_absolute_difference_in_changes_between_members_as_percent_of_their_mean_size": 160.0}}}, {"quantity": "the reaction energy, in eV", "methods_and_checks": ["Plane-wave PAW DFT on slabs in the DFT code, with no zero-point terms. A learned potential proposed the structures, r²SCAN+rVV10 converged them, and any other method is a single point on those. This sort of step hasn't been checked against measurements. Where 17 of our saddles' energies from the gas were set against experiments, mostly for small molecules on silicon and metals, r²SCAN+rVV10 was off by 0.38 eV on average (70% of their mean size), and too low in 16. On the same structures the error was 0.30 eV (55%) in rev-vdW-DF2, 0.28 eV (51%) in RPBE. RPBE has no dispersion term, so can put a state that dispersion binds, as it does a large adsorbed molecule, far too high. The methods' agreement is therefore also counted without it."], "members": [{"member": "AlN", "note": "Its own record lists a doubt.", "r²SCAN+rVV10": -0.96, "HSE06-D3(BJ)": -1.06, "rev-vdW-DF2": -0.86, "RPBE": -0.35, "ωB97M-V": -0.91}, {"member": "GaN", "r²SCAN+rVV10": -0.85, "HSE06-D3(BJ)": -0.92, "rev-vdW-DF2": -0.79, "RPBE": -0.42, "ωB97M-V": -0.79}, {"member": "InN", "r²SCAN+rVV10": -0.85, "HSE06-D3(BJ)": -0.9, "rev-vdW-DF2": -0.78, "RPBE": -0.43}], "agreement": {"margin": 0.03, "all methods but RPBE": {"on_each_member's_sign": {"agree": 3, "disagree": 0}, "on_each_pair's_order": {"agree": 2, "disagree": 0, "too_close_to_tell": 1}}, "all methods": {"on_each_member's_sign": {"agree": 3, "disagree": 0}, "on_each_pair's_order": {"agree": 0, "disagree": 2, "too_close_to_tell": 1}}, "HSE06-D3(BJ) against r²SCAN+rVV10": {"on_each_member's_sign": {"agree": 3, "disagree": 0}, "on_each_pair's_order": {"agree": 2, "disagree": 0, "too_close_to_tell": 1}, "mean_difference": -0.0733, "mean_absolute_difference_as_percent_of_the_mean_size": 8.3, "mean_absolute_difference_in_changes_between_members_as_percent_of_their_mean_size": 45.5}, "rev-vdW-DF2 against r²SCAN+rVV10": {"on_each_member's_sign": {"agree": 3, "disagree": 0}, "on_each_pair's_order": {"agree": 2, "disagree": 0, "too_close_to_tell": 1}, "mean_difference": 0.0767, "mean_absolute_difference_as_percent_of_the_mean_size": 8.6, "mean_absolute_difference_in_changes_between_members_as_percent_of_their_mean_size": 36.4}, "ωB97M-V against r²SCAN+rVV10": {"on_each_member's_sign": {"agree": 2, "disagree": 0}, "on_each_pair's_order": {"agree": 1, "disagree": 0}, "mean_difference": 0.055, "mean_absolute_difference_as_percent_of_the_mean_size": 6.1, "mean_absolute_difference_in_changes_between_members_as_percent_of_their_mean_size": 9.1}, "RPBE against r²SCAN+rVV10": {"on_each_member's_sign": {"agree": 3, "disagree": 0}, "on_each_pair's_order": {"agree": 0, "disagree": 2, "too_close_to_tell": 1}, "mean_difference": 0.487, "mean_absolute_difference_as_percent_of_the_mean_size": 54.9, "mean_absolute_difference_in_changes_between_members_as_percent_of_their_mean_size": 172.7}}}]}